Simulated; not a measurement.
{"material": "MoSSe (Se–Mo–S from the bottom) on MoSSe (S–Mo–Se from the bottom), parallel, under a vertical pressure of 8 GPa", "series": ["MoSSe (Se–Mo–S from the bottom) on MoSSe (S–Mo–Se from the bottom), parallel: the vertical pressure changes"], "method": "Plane-wave PAW DFT in VASP, with static nuclei and a dipole correction, for a free-standing stack. It's relaxed in r²SCAN+rVV10 at 380 eV and 12×12 k-points, and again in each of rev-vdW-DF2, optB86b-vdW and LDA, on that method's own lattice. The lattice is the lone layer's. HSE06-D3(BJ) gives single points on the r²SCAN+rVV10 structures, at 350 eV and 9×9 k-points. Levels are generalised Kohn–Sham ones, on the mesh and the lines of symmetry, or for HSE06 on its mesh and at the main method's edges and valleys. Spin–orbit coupling is left out unless it's named, and starts with spin were tried in r²SCAN+rVV10. Each layer's type of structure is assumed, and it may never have been made in that form. The whole upper layer is shifted along the cell's long diagonal, and at each shift only its mean place in the plane is held. Each stacking keeps its symmetry, which in the hollows is threefold. Barriers and stresses are read from a Fourier series through those energies and slopes. The pressure is a constant force on the outermost atoms, whose work the energies include. Real bilayers switch by moving their walls, so the barrier gives no coercive field. The FFT grids are set by hand, so that compared runs share them, and VASP warns wherever one is under its accurate size.", "definitions": "In the eclipsed stacking the facing anions lie over each other, and the hollow ones are a third and two thirds of the cell's long diagonal from it. A stacking's letters are its planes' sites from the bottom, with capitals for the anions and a space between layers. Two layers are parallel if the sites run the same way from the first plane of each to its second. The binding energy is against the layers alone on the same lattice, per area of one interface, and a spacing is between the facing planes of atoms. The potential's step is the electrostatic potential in the vacuum above less that below, and so is positive where the dipole points up. An electron's vacuum level is that much higher below than above. The polarisation is the dipole per area, which is ε₀ times the step. The moved electrons are those that cross the middle of a gap as the layers are put together.", "known_errors": ["Against measurements, r²SCAN+rVV10's mean absolute error, as a share of their mean, is 16% for the steps of BN's and four dichalcogenides' parallel stacks of 2 to 6 layers (chiefly Wang et al., arXiv:2108.07659, and Cao et al., arXiv:2407.20303; 14 values, mostly too low; 18% in changes between like cases, with 13 of 16 the right way; mark met); 2.8% for a BN bilayer's steps up to 1.7 GPa (arXiv:2609.30491; 5 values, mostly too high; 13% in changes between like cases, with 10 of 10 the right way; mark met); 6% for the splittings at K between the layers of WSe₂ (2 values; 36% in changes between like cases, with 1 of 1 the right way; mark met); 7% for bilayers' shear modes (10 values, mostly too low; 29% in changes between like cases, with 4 of 4 the right way; mark met); 6% for their breathing modes (7 values, mostly too low; 48% in changes between like cases, with 5 of 5 the right way; mark met); 51% for a shear wall's width in WS₂ (Weston et al., arXiv:1911.12664, who don't define it; 1 value, too high; mark missed); 0.3% for hexagonal layers' lattice constants, against their bulk crystals' (11 values, mostly too high; 2.2% in changes between like cases, with 53 of 53 the right way; mark met); 1.6% for the distances between layers' middles, against their bulk crystals' (13 values, mostly too high; 3.4% in changes between like cases, with 67 of 67 the right way; mark met). The marks are our own, and were set beforehand.", "Barriers and binding energies weren't checked against measurements. In an early sample of these bilayers, the bridge's energy differs from the RPA's by 6% (40 cases, and 30% at worst) in r²SCAN+rVV10, and by 77% (40 cases, mostly above, and 124% at worst) in HSE06-D3(BJ). Neither the RPA nor HSE06-D3(BJ) has its own spacings, on which that energy depends steeply.", "The LDA has no long-range dispersion. Its binding energies in an early sample of bilayers differ from r²SCAN+rVV10's by 34% (144 cases, mostly below, and 50% at worst).", "In an early sample, Quantum ESPRESSO differs from VASP by 7% (47 cases, mostly below, and at worst −9.9 against +1.9 mV) in the step, and 11% (56 cases, mostly below, and 18% at worst) in the bridge's energy. Each such percentage is the sum of the differences' sizes over the sum of the values'. A later case can differ by more than the sample's worst.", "A Janus layer's own step differs between the codes through Quantum ESPRESSO's potentials, which were made for PBE. In one MoSSe layer its step is 11% under VASP's with PseudoDojo's and 5% over with SG15's, while harder potentials move VASP's by under 2%.", "Band edges and gaps weren't checked against measurements. These methods' gaps, HSE06's included, are usually under a free layer's quasiparticle gap."], "layers_from_the_bottom": [{"layer": "MoSSe (S–Mo–Se from the bottom)", "structure": "trigonal prismatic (H)", "r²SCAN+rVV10": {"own_lattice_constant_A": 3.236, "strain_percent": 0.0, "size_of_its_own_step_V": 0.741}}, {"layer": "MoSSe (Se–Mo–S from the bottom)", "structure": "trigonal prismatic (H)", "r²SCAN+rVV10": {"own_lattice_constant_A": 3.236, "strain_percent": 0.0, "size_of_its_own_step_V": 0.741}}], "symmetry": "The two hollow stackings are each other's mirror images, with the same energy and opposite dipoles. So only the first is listed, and the bridge and the eclipsed stacking have no vertical dipole.", "lattice_constant_A": {"r²SCAN+rVV10": 3.236, "rev-vdW-DF2": 3.228, "optB86b-vdW": 3.225, "LDA": 3.182}, "stackings": {"first hollow": {"sites": "AbA BcB", "spacing_A": {"r²SCAN+rVV10": 2.758, "rev-vdW-DF2": 2.692, "optB86b-vdW": 2.697, "LDA": 2.622}, "potential's_step_mV": {"r²SCAN+rVV10": -105.6, "rev-vdW-DF2": -106.0, "optB86b-vdW": -104.8, "LDA": -119.9, "HSE06-D3(BJ)": -107.3}, "upward_force_left_on_the_upper_layer_eV_per_A_per_cell": {"HSE06-D3(BJ)": -0.272}, "electrons_moved_up_1e12_per_cm2": {"r²SCAN+rVV10": [3.91]}, "rise_of_the_mean_potential_at_the_atoms_between_the_layers_mV": {"r²SCAN+rVV10": -99.0, "rev-vdW-DF2": -98.5, "rev-vdW-DF2 with spin–orbit coupling": -98.2, "optB86b-vdW": -97.0, "LDA": -109.8, "HSE06": -101.6}, "shear_mode_of_rigid_layers_per_cm": {"r²SCAN+rVV10": 35.1, "rev-vdW-DF2": 37.2, "optB86b-vdW": 37.0, "LDA": 40.1}, "breathing_mode_of_rigid_layers_per_cm": {"r²SCAN+rVV10": 62.3, "rev-vdW-DF2": 64.0, "optB86b-vdW": 63.7, "LDA": 66.0}, "gap_eV": {"r²SCAN+rVV10": 0.98, "rev-vdW-DF2": 0.902, "rev-vdW-DF2 with spin–orbit coupling": 0.889, "optB86b-vdW": 0.917, "LDA": 0.824, "HSE06": 1.338}, "valence_and_conduction_edges_against_the_vacuum_above_eV": {"r²SCAN+rVV10": [-5.733, -4.753], "rev-vdW-DF2": [-5.741, -4.839], "rev-vdW-DF2 with spin–orbit coupling": [-5.735, -4.846], "optB86b-vdW": [-5.703, -4.786], "LDA": [-5.664, -4.84], "HSE06": [-5.943, -4.605]}, "their_places": {"r²SCAN+rVV10": ["Γ, with 44% and 56% on the layers from the bottom", "K, with 100% and 0% on the layers from the bottom"], "rev-vdW-DF2 with spin–orbit coupling": ["Γ, with 44% and 56% on the layers from the bottom", "0.58 of the way from Γ to K, with 63% and 37% on the layers from the bottom"], "HSE06": ["Γ, with 44% and 56% on the layers from the bottom", "K, with 100% and 0% on the layers from the bottom"]}, "splitting_of_the_top_two_filled_levels_at_K_meV": {"r²SCAN+rVV10": 134.0, "rev-vdW-DF2": 140.0, "rev-vdW-DF2 with spin–orbit coupling": 142.0, "optB86b-vdW": 138.0, "LDA": 165.0, "HSE06": 140.0}}, "bridge": {"sites": "midway between the hollows", "energy_over_the_first_hollow_meV_per_cell": {"r²SCAN+rVV10": 56.45, "LDA": 70.23, "HSE06-D3(BJ)": 78.38}, "spacing_A": {"r²SCAN+rVV10": 2.851, "LDA": 2.733}, "upward_force_left_on_the_upper_layer_eV_per_A_per_cell": {"HSE06-D3(BJ)": -0.242}}, "eclipsed": {"sites": "AbA AbA", "energy_over_the_first_hollow_meV_per_cell": {"r²SCAN+rVV10": 309.25, "rev-vdW-DF2": 322.94, "optB86b-vdW": 319.26, "LDA": 339.33, "HSE06-D3(BJ)": 402.68}, "spacing_A": {"r²SCAN+rVV10": 3.303, "rev-vdW-DF2": 3.26, "optB86b-vdW": 3.262, "LDA": 3.231}, "upward_force_left_on_the_upper_layer_eV_per_A_per_cell": {"HSE06-D3(BJ)": -0.177}}}, "sliding_between_the_hollows": {"change_in_the_step_from_the_first_to_the_second_mV": {"r²SCAN+rVV10": 211.2, "rev-vdW-DF2": 212.1, "optB86b-vdW": 209.7, "LDA": 239.8, "HSE06-D3(BJ)": 214.5}, "half_the_change_in_polarisation_pC_per_m": {"r²SCAN+rVV10": 0.935, "rev-vdW-DF2": 0.939, "optB86b-vdW": 0.928, "LDA": 1.062, "HSE06-D3(BJ)": 0.95}, "methods_agree_on_that_change's_sign": "yes", "barrier_from_the_lower_hollow_meV_per_cell": {"r²SCAN+rVV10": 56.45, "LDA": 70.23}, "barrier_from_the_lower_hollow_meV_per_A2": {"r²SCAN+rVV10": 6.227, "LDA": 8.011}, "largest_shear_stress_out_of_the_lower_hollow_MPa": {"r²SCAN+rVV10": 1665.0, "rev-vdW-DF2": 1865.0, "optB86b-vdW": 1848.0, "LDA": 2185.0}}, "lone_wall_between_opposite_domains": {"model": "These are worked out from each method's sliding curve and the layer's stiffness, by the continuum Frenkel–Kontorova model of two flat sheets that share the strain, and not from a cell with a wall in it. A shear wall runs along the slip, and a tensile one across it. The width is the slip over its steepest gradient.", "layer's_C11_and_C12_N_per_m": {"r²SCAN+rVV10": [132.2, 31.5], "rev-vdW-DF2": [126.2, 28.2], "optB86b-vdW": [127.1, 28.4], "LDA": [135.2, 29.4]}, "shear_wall's_energy_eV_per_nm": {"r²SCAN+rVV10": 1.728, "rev-vdW-DF2": 1.797, "optB86b-vdW": 1.792, "LDA": 1.978}, "shear_wall's_width_nm": {"r²SCAN+rVV10": 2.1, "rev-vdW-DF2": 1.96, "optB86b-vdW": 1.97, "LDA": 1.86}, "tensile_wall's_energy_eV_per_nm": {"r²SCAN+rVV10": 2.799, "rev-vdW-DF2": 2.884, "optB86b-vdW": 2.877, "LDA": 3.163}, "tensile_wall's_width_nm": {"r²SCAN+rVV10": 3.4, "rev-vdW-DF2": 3.14, "optB86b-vdW": 3.16, "LDA": 2.98}}, "r²SCAN+rVV10_along_the_long_diagonal": {"shift_from_the_eclipsed_stacking_A": [0.0, 0.934, 1.868, 2.335, 2.802], "energy_meV_per_cell": [309.25, 179.19, 0.0, 31.26, 56.45], "spacing_A": [3.303, 3.061, 2.758, 2.808, 2.851], "potential's_step_mV": [0.0, -21.9, -105.6, -71.0, 0.0]}, "r²SCAN+rVV10_structure_in_the_first_hollow": {"cell_A": [[2.802, -1.6178, 0.0], [2.802, 1.6178, 0.0], [0.0, 0.0, 24.0]], "fractional_positions": {"S": "0.0000 0.0000 0.3102; 0.3333 0.3333 0.6898", "Mo": "0.3333 0.3333 0.3728; 0.6667 0.6667 0.6271", "Se": "0.0000 0.0000 0.4426; 0.3333 0.3333 0.5575"}}, "run_times": ["r²SCAN+rVV10 relaxation in VASP, 7 runs (3 to 6 atoms): 49 to 489 s each on 8 vCPUs (AMD EPYC, Intel Xeon).", "r²SCAN+rVV10 relaxation in VASP, 4 runs (6 atoms): 277 to 586 s each on 16 vCPUs (AMD EPYC).", "r²SCAN+rVV10 single point and bands in VASP (6 atoms): 116 s on 16 vCPUs (AMD EPYC).", "r²SCAN+rVV10 single points in VASP (6 atoms): 507 s on 8 vCPUs (AMD EPYC).", "rev-vdW-DF2 relaxation in VASP, 9 runs (3 to 6 atoms): 29 to 690 s each on 8 vCPUs (AMD EPYC, Intel Xeon).", "rev-vdW-DF2 single point and bands in VASP (6 atoms): 60 s on 8 vCPUs (AMD EPYC).", "rev-vdW-DF2 single point and bands with spin–orbit coupling in VASP (6 atoms): 219 s on 16 vCPUs (AMD EPYC).", "rev-vdW-DF2 single points in VASP (6 atoms): 193 s on 8 vCPUs (Intel Xeon).", "optB86b-vdW relaxation in VASP, 9 runs (3 to 6 atoms): 31 to 332 s each on 8 vCPUs (AMD EPYC, Intel Xeon).", "optB86b-vdW single point and bands in VASP (6 atoms): 74 s on 8 vCPUs (AMD EPYC).", "optB86b-vdW single points in VASP (6 atoms): 338 s on 8 vCPUs (AMD EPYC).", "LDA relaxation in VASP, 9 runs (3 to 6 atoms): 12 to 388 s each on 8 vCPUs (AMD EPYC, Intel Xeon).", "LDA single point and bands in VASP (6 atoms): 91 s on 8 vCPUs (AMD EPYC).", "LDA single points in VASP (6 atoms): 198 s on 8 vCPUs (AMD EPYC).", "HSE06-D3(BJ) single point in VASP, 3 runs (6 atoms): 552 to 1,028 s each on 32 vCPUs (AMD EPYC).", "r²SCAN+rVV10 single points with spin in VASP (6 atoms): 584 s on 8 vCPUs (AMD EPYC).", "r²SCAN+rVV10 single points of the layers, together and alone, in VASP (6 atoms): 148 s on 8 vCPUs (AMD EPYC)."]}